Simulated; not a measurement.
{"material": "amorphous Hf₀.₉Dy₀.₁O₁.₉₅ on InP", "family": "amorphous insulators on silicon, germanium and other cubic channels", "design": {"channel": "InP", "host": "Hf", "guest": "Dy", "share": 0.1, "nitrogen": 0}, "what": "one cell of amorphous Hf₀.₉Dy₀.₁O₁.₉₅", "formula": "Dy4Hf31O68", "method": "Quenched from the melt with the learned potential PET-MAD, which also gave the vibrations, and relaxed with its cell in r²SCAN (our DFT code). The gap with vibrations is from one snapshot, so its difference from the gap at rest is noisy. A gap is at Γ. It passes over one filled level for every 20 anions, and up to as many empty ones that are spread over fewer than ten atoms. The optical permittivity is from r²SCAN in VASP.", "check_against_measurements": {"summary": "This method failed its check, against internal photoemission from one group on 12 channels and photoemission from seven groups on silicon. Between channels, a change in the insulator's conduction edge over the channel's valence edge was 0.68 eV off (root mean square), where 0.5 was allowed and predicting no change gives 0.70. A change of insulator was 0.69 eV off for electrons, against 0.64, and 0.87 for holes, against 0.92. Without silica, both were about twice as far off as predicting no change. Against internal photoemission, the conduction edges of insulators other than silica lay 0.5 eV too low on silicon, on average, and 0.5 eV too high on germanium. Barriers for holes were 0.7 eV too high on average, and Al₂O₃'s and HfO₂'s on silicon 0.9 to 2.3 eV too high. Nine of the alloy channels weren't compared, SiGe among them. The channel's gap, which the barrier for electrons subtracts, is unchecked, as are the density, the permittivity and the bonds.", "properties": {}}, "known_limit": "Where our DFT code holds a lanthanide's 4f shell in the core, it uses pslibrary's PAW files with an added f projector. That projector was set by agreement with VASP, so a repeat in VASP isn't wholly independent.", "caveats": ["The learned potential treated Dy as Y. DFT has Dy with its 4f shell in the core, so the edges leave out any 4f levels.", "By our own rule, a cell is partly crystallised if its cations' strongest Bragg peak is over half a perfect crystal's. Glassy ones have 0.15 to 0.4 of it, and some lie between.", "The hybrid's gaps of these glasses can miss those of real films by about 2 eV either way. Silica's is 9.9 eV against a measured 8.9 (Afanas'ev and Stesmans, 2000)."], "quench_ps": 13.8, "partly_crystallised": false, "density_g_cm3": 8.887, "optical_permittivity_zz": 4.059, "gap_ev": {"r2scan": 4.516, "hse06": 5.587, "dielectric_dependent_pbe0": 6.312, "dielectric_dependent_pbe0_with_vibrations": 5.919}, "cations": {"Dy": {"anions_around": 6.5, "median_bond_angstrom": 2.291}, "Hf": {"anions_around": 6.452, "median_bond_angstrom": 2.12}}, "largest_force_left_ev_angstrom": 0.049, "structure_from_learned_potential": {"lattice_angstrom": [[11.099, 0.0, 0.0], [0.0, 11.099, 0.0], [0.0, 0.0, 11.099]], "sites_fractional": [["O", 0.2278, 0.2451, 0.4645], ["Hf", 0.1527, 0.3893, 0.5474], ["Hf", 0.5637, 0.9513, 0.2126], ["Hf", 0.6602, 0.2804, 0.6477], ["O", 0.0306, 0.0634, 0.469], ["O", 0.4427, 0.8889, 0.8597], ["O", 0.6843, 0.0185, 0.0648], ["Hf", 0.421, 0.829, 0.4532], ["Hf", 0.9556, 0.3721, 0.0278], ["Hf", 0.2524, 0.3834, 0.0521], ["O", 0.8132, 0.1892, 0.742], ["O", 0.3692, 0.3968, 0.9038], ["Hf", 0.2588, 0.8925, 0.9006], ["Hf", 0.4631, 0.5153, 0.5081], ["O", 0.0318, 0.8831, 0.2832], ["O", 0.0825, 0.8299, 0.9331], ["O", 0.3984, 0.1844, 0.6914], ["O", 0.1648, 0.2656, 0.1846], ["Hf", 0.8353, 0.3431, 0.3654], ["O", 0.3502, 0.9843, 0.5529], ["Hf", 0.7109, 0.5977, 0.0368], ["Dy", 0.1669, 0.9278, 0.6122], ["O", 0.7528, 0.9928, 0.3134], ["O", 0.6167, 0.4209, 0.0297], ["O", 0.0744, 0.262, 0.6611], ["O", 0.4758, 0.0825, 0.1419], ["O", 0.2327, 0.9757, 0.0787], ["Hf", 0.5584, 0.391, 0.199], ["O", 0.3481, 0.6787, 0.5536], ["Hf", 0.9378, 0.6436, 0.5196], ["O", 0.2613, 0.0275, 0.7794], ["O", 0.1161, 0.582, 0.5792], ["Hf", 0.6744, 0.6446, 0.3515], ["O", 0.8277, 0.5243, 0.4157], ["O", 0.6119, 0.2659, 0.8323], ["O", 0.7867, 0.6375, 0.2049], ["O", 0.3948, 0.868, 0.259], ["Hf", 0.1604, 0.6577, 0.0302], ["O", 0.5913, 0.1124, 0.5928], ["O", 0.8298, 0.9645, 0.8841], ["O", 0.104, 0.3377, 0.9369], ["O", 0.0487, 0.6171, 0.3658], ["Hf", 0.2683, 0.6049, 0.7186], ["O", 0.2885, 0.2035, 0.9827], ["O", 0.1832, 0.5832, 0.8735], ["O", 0.605, 0.6357, 0.5285], ["Dy", 0.4103, 0.175, 0.4904], ["O", 0.0087, 0.0102, 0.7092], ["O", 0.9326, 0.011, 0.1157], ["Dy", 0.8643, 0.866, 0.7122], ["O", 0.4593, 0.5542, 0.7093], ["O", 0.5163, 0.3438, 0.5455], ["Hf", 0.4123, 0.6947, 0.1602], ["O", 0.9945, 0.7137, 0.1033], ["O", 0.6727, 0.452, 0.7132], ["O", 0.2305, 0.8286, 0.4282], ["O", 0.7705, 0.7678, 0.9953], ["O", 0.8158, 0.9882, 0.5603], ["O", 0.5412, 0.879, 0.5882], ["Hf", 0.9575, 0.5808, 0.2191], ["O", 0.8565, 0.5086, 0.9797], ["O", 0.5703, 0.5912, 0.1737], ["O", 0.322, 0.5461, 0.0968], ["O", 0.6047, 0.0328, 0.8271], ["O", 0.5176, 0.0406, 0.3771], ["Hf", 0.5355, 0.4316, 0.8617], ["Hf", 0.2276, 0.6422, 0.4039], ["Hf", 0.9444, 0.1468, 0.6187], ["Hf", 0.8042, 0.1168, 0.1752], ["O", 0.2576, 0.4207, 0.6869], ["O", 0.797, 0.2615, 0.524], ["Hf", 0.9263, 0.8678, 0.0177], ["Hf", 0.6524, 0.6354, 0.7051], ["O", 0.3986, 0.3181, 0.1771], ["Hf", 0.6487, 0.9789, 0.4851], ["O", 0.016, 0.348, 0.4256], ["Hf", 0.3102, 0.1351, 0.1396], ["O", 0.2338, 0.0678, 0.3027], ["O", 0.0892, 0.4979, 0.1064], ["Hf", 0.917, 0.9176, 0.407], ["O", 0.5955, 0.8169, 0.3616], ["O", 0.6033, 0.6091, 0.8887], ["Hf", 0.6237, 0.8773, 0.9256], ["O", 0.4136, 0.6538, 0.3489], ["O", 0.2189, 0.708, 0.2223], ["O", 0.8229, 0.7564, 0.4184], ["O", 0.3123, 0.7589, 0.0148], ["O", 0.8356, 0.6584, 0.667], ["O", 0.2322, 0.7886, 0.7421], ["Hf", 0.736, 0.136, 0.892], ["O", 0.6798, 0.8037, 0.7683], ["O", 0.5841, 0.4751, 0.3631], ["O", 0.546, 0.8141, 0.087], ["Hf", 0.4513, 0.0127, 0.7162], ["Hf", 0.1017, 0.1956, 0.3406], ["Dy", 0.2421, 0.2466, 0.7972], ["O", 0.836, 0.2275, 0.0222], ["O", 0.9201, 0.1872, 0.2943], ["O", 0.6939, 0.2733, 0.2514], ["O", 0.2905, 0.473, 0.4414], ["O", 0.998, 0.8173, 0.5501], ["O", 0.9006, 0.4085, 0.2021], ["Hf", 0.2041, 0.8948, 0.2452]]}, "structure_after_r2scan": {"lattice_angstrom": [[10.897, 0.148, -0.122], [0.148, 11.125, -0.12], [-0.122, -0.12, 11.212]], "sites_fractional": [["O", 0.2282, 0.2495, 0.4501], ["Hf", 0.1532, 0.3884, 0.5429], ["Hf", 0.561, 0.952, 0.2153], ["Hf", 0.6616, 0.28, 0.6477], ["O", 0.0318, 0.0611, 0.4669], ["O", 0.445, 0.8839, 0.8576], ["O", 0.6803, 0.0133, 0.0725], ["Hf", 0.4215, 0.8224, 0.4564], ["Hf", 0.9752, 0.3501, 0.0523], ["Hf", 0.263, 0.3883, 0.0407], ["O", 0.8159, 0.1861, 0.7411], ["O", 0.3714, 0.3938, 0.8959], ["Hf", 0.2581, 0.891, 0.8962], ["Hf", 0.4651, 0.5126, 0.508], ["O", 0.025, 0.8731, 0.2803], ["O", 0.0783, 0.8294, 0.9242], ["O", 0.3969, 0.1827, 0.6887], ["O", 0.1262, 0.2582, 0.1687], ["Hf", 0.8225, 0.3497, 0.3683], ["O", 0.3507, 0.9845, 0.5494], ["Hf", 0.714, 0.6008, 0.0455], ["Dy", 0.1686, 0.9279, 0.61], ["O", 0.7549, 0.9883, 0.3146], ["O", 0.6107, 0.4285, 0.03], ["O", 0.0805, 0.2593, 0.6549], ["O", 0.461, 0.0755, 0.1422], ["O", 0.2223, 0.9736, 0.0745], ["Hf", 0.5492, 0.3968, 0.1944], ["O", 0.3446, 0.6787, 0.5506], ["Hf", 0.9378, 0.6439, 0.5199], ["O", 0.2652, 0.0258, 0.7781], ["O", 0.1146, 0.5801, 0.5785], ["Hf", 0.674, 0.645, 0.3567], ["O", 0.8181, 0.5273, 0.4288], ["O", 0.6158, 0.2717, 0.8301], ["O", 0.7917, 0.6473, 0.214], ["O", 0.3922, 0.8681, 0.2614], ["Hf", 0.1637, 0.6578, 0.0232], ["O", 0.5928, 0.1092, 0.5982], ["O", 0.8331, 0.9685, 0.8873], ["O", 0.1021, 0.341, 0.9329], ["O", 0.0442, 0.6167, 0.3621], ["Hf", 0.2658, 0.6036, 0.7136], ["O", 0.2865, 0.2043, 0.9786], ["O", 0.1867, 0.5817, 0.8683], ["O", 0.6006, 0.6391, 0.5312], ["Dy", 0.4097, 0.1726, 0.4919], ["O", 0.0131, 0.0143, 0.7077], ["O", 0.9371, 0.0151, 0.1189], ["Dy", 0.8734, 0.8683, 0.7156], ["O", 0.4578, 0.5563, 0.7105], ["O", 0.5144, 0.3407, 0.5448], ["Hf", 0.4158, 0.6979, 0.1608], ["O", 0.9992, 0.7136, 0.0943], ["O", 0.6748, 0.4531, 0.7099], ["O", 0.2278, 0.829, 0.4226], ["O", 0.7737, 0.7685, 0.9986], ["O", 0.8185, 0.9884, 0.5628], ["O", 0.5442, 0.8791, 0.5899], ["Hf", 0.963, 0.5809, 0.2066], ["O", 0.8661, 0.5026, 0.022], ["O", 0.577, 0.5926, 0.182], ["O", 0.3409, 0.5471, 0.0875], ["O", 0.6007, 0.038, 0.8385], ["O", 0.5234, 0.0502, 0.3756], ["Hf", 0.5392, 0.4382, 0.8583], ["Hf", 0.2263, 0.6427, 0.3971], ["Hf", 0.9457, 0.1485, 0.6141], ["Hf", 0.7996, 0.1148, 0.1764], ["O", 0.2598, 0.4191, 0.6827], ["O", 0.7945, 0.2609, 0.5237], ["Hf", 0.9282, 0.8699, 0.0195], ["Hf", 0.6596, 0.6396, 0.7065], ["O", 0.3866, 0.3182, 0.174], ["Hf", 0.6497, 0.9762, 0.486], ["O", 0.0061, 0.3455, 0.435], ["Hf", 0.2933, 0.1333, 0.1325], ["O", 0.2211, 0.0685, 0.2942], ["O", 0.1066, 0.4978, 0.1067], ["Hf", 0.917, 0.9145, 0.4083], ["O", 0.5929, 0.8195, 0.3652], ["O", 0.6163, 0.6097, 0.8866], ["Hf", 0.6238, 0.8789, 0.9296], ["O", 0.4161, 0.6523, 0.3482], ["O", 0.221, 0.7055, 0.2174], ["O", 0.8168, 0.7605, 0.428], ["O", 0.3132, 0.7605, 0.0136], ["O", 0.842, 0.6603, 0.6698], ["O", 0.2293, 0.7881, 0.7401], ["Hf", 0.741, 0.1398, 0.8893], ["O", 0.6853, 0.8078, 0.772], ["O", 0.5864, 0.4692, 0.364], ["O", 0.5488, 0.8109, 0.0896], ["Hf", 0.4543, 0.0121, 0.7169], ["Hf", 0.0895, 0.1967, 0.3379], ["Dy", 0.2409, 0.2478, 0.7928], ["O", 0.8383, 0.2233, 0.0273], ["O", 0.9058, 0.1865, 0.3041], ["O", 0.6879, 0.2794, 0.2402], ["O", 0.291, 0.4743, 0.4389], ["O", 0.0029, 0.8158, 0.5509], ["O", 0.9153, 0.4081, 0.2233], ["Hf", 0.199, 0.8942, 0.243]]}, "run_times": ["r²SCAN and HSE06 on the channel's crystal in our DFT code (8 atoms): 28 s on 16 vCPUs (AMD EPYC).", "melt, quench and vibrations of the glass with PET-MAD, 6 runs (103 atoms): 875 to 1,876 s each on 4 vCPUs (AMD EPYC, Intel Xeon).", "r²SCAN relaxation of the glass in our DFT code, 6 runs (103 atoms): 170 to 494 s each on 16 vCPUs (AMD EPYC, Intel Xeon).", "levels of the glass in our DFT code, once with HSE06 and twice with dielectric-dependent PBE0, 6 runs (103 atoms): 437 to 1,045 s each on 16 vCPUs (AMD EPYC, Intel Xeon).", "melt and quench of the insulator on the channel with PET-MAD, 10 runs (230 atoms): 930 to 1,713 s each on 16 vCPUs (AMD EPYC, Intel Xeon).", "r²SCAN relaxation of the stack in our DFT code, 10 runs (230 atoms): 252 to 685 s each on 16 vCPUs (AMD EPYC, Intel Xeon)."]}